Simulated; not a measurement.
{"formula": "KCuZrS3", "space_group": "Cmcm", "property": "Seebeck coefficient against doping and temperature", "of": {"carriers": "electrons"}, "method": {"name": "Boltzmann equation at a constant relaxation time, on r²SCAN's bands with spin–orbit coupling", "program": "The DFT code and BoltzTraP2 26.3.1", "known_error": "In our tests on 18 doped crystals with gaps under 1 eV in r²SCAN, it missed 76 measured coefficients by 24 μV/K in the median, and nine in ten by under 100. Our checks add no k-points between the lines that a note describes, so a value can occasionally be off by several times what they show, above all where many bands cross near an edge, as in a supercell."}, "notes": ["Each mass is that of one parabolic band with as many electrons and the same conductivity or Seebeck coefficient. Those are of the electrons alone, and count the undoped crystal's own among them.", "While one sign of carrier conducts, the coefficient depends on how the relaxation time changes with energy, and not on its length. The second set of values has scattering in proportion to the density of states, which in doped crystals missed measurements by more, nearly always falling short, and sometimes had the wrong sign.", "The highest power factor is sought among the dopings of 10¹⁷ to 10²¹ per cm³ that give the coefficient the carriers' own sign, and leave the Fermi level within 0.5 eV of the gap.", "Doping only moves the Fermi level in the static crystal's bands, which is crude at 10²¹ per cm³. Phonon drag and polarons are left out, and whether the crystal can be so doped or so heated isn't calculated.", "The remaining notes are on the crystal's structure and ground state.", "r²SCAN puts Cu's and Ag's filled d levels too high, so such a compound's gap is typically 0.6 to 1.1 eV too narrow, and can close."], "caution": "Some of these results are doubtful; see the notes after them.", "structure": {"cell": {"a": 3.753, "b": 14.108, "c": 9.807}, "sites": [["K", "4c", 0, 0.2557, 0.25], ["Cu", "4c", 0, 0.5342, 0.25], ["Zr", "4a", 0, 0, 0], ["S", "4c", 0, 0.9368, 0.25], ["S", "8f", 0, 0.379, 0.5544]], "relaxed_in": "r²SCAN", "starting_structure": "a calculated one from the Materials Project"}, "values": {"net_doping_per_cm3": [1e+18, 1e+19, 1e+20, 1e+21], "seebeck_coefficient_microvolt_per_K": {"300 K": [-635, -437, -243, -72], "600 K": [-696, -504, -306, -109], "900 K": [-184, -502, -335, -134]}, "seebeck_coefficient_with_scattering_by_density_of_states_microvolt_per_K": {"300 K": [-598, -400, -214, -86], "600 K": [-678, -499, -304, -123], "900 K": [105, -460, -337, -139]}, "seebeck_coefficient_by_axis_microvolt_per_K": {"a": {"300 K": [-639, -441, -247, -73], "600 K": [-699, -506, -308, -109], "900 K": [-275, -510, -335, -132]}, "b": {"300 K": [-538, -340, -142, 3], "600 K": [-601, -407, -209, -33], "900 K": [-223, -426, -250, -69]}, "c": {"300 K": [-598, -400, -203, -14], "600 K": [-603, -462, -266, -101], "900 K": [471, -278, -355, -220]}}, "conductivity_over_relaxation_time_1e18_per_ohm_m_s": {"300 K": [0.031, 0.31, 3.1, 29], "600 K": [0.03, 0.29, 2.9, 28], "900 K": [0.091, 0.29, 2.8, 26]}, "conductivity_over_relaxation_time_by_axis_1e18_per_ohm_m_s": {"a": {"300 K": [0.088, 0.88, 8.8, 85], "600 K": [0.086, 0.85, 8.5, 82], "900 K": [0.24, 0.84, 8.1, 77]}, "b": {"300 K": [0.0021, 0.02, 0.16, 0.33], "600 K": [0.00088, 0.0086, 0.077, 0.3], "900 K": [0.0016, 0.0056, 0.05, 0.27]}, "c": {"300 K": [0.0038, 0.038, 0.35, 1.7], "600 K": [0.0026, 0.025, 0.24, 1.6], "900 K": [0.033, 0.028, 0.22, 2.0]}}, "undoped_seebeck_coefficient_microvolt_per_K": {"600 K": null, "900 K": 3}, "undoped_seebeck_coefficient_with_scattering_by_density_of_states_microvolt_per_K": {"600 K": 447, "900 K": 260}, "undoped_seebeck_coefficient_by_axis_microvolt_per_K": {"a": {"600 K": -88, "900 K": -99}, "b": {"600 K": -152, "900 K": -64}, "c": {"600 K": 718, "900 K": 524}}, "undoped_conductivity_over_relaxation_time_1e18_per_ohm_m_s": {"600 K": 0.0035, "900 K": 0.088}, "undoped_conductivity_over_relaxation_time_by_axis_1e18_per_ohm_m_s": {"a": {"600 K": 0.0088, "900 K": 0.22}, "b": {"600 K": 8.3e-05, "900 K": 0.0015}, "c": {"600 K": 0.0017, "900 K": 0.043}}, "undoped_carriers_of_each_sign_per_cm3": {"600 K": 5.4e+16, "900 K": 1.5e+18}, "fermi_level_above_the_conduction_band_bottom_eV": {"300 K": [-0.13, -0.07, 0.0, 0.12], "600 K": [-0.3, -0.18, -0.06, 0.11], "900 K": [-0.44, -0.32, -0.14, 0.09]}, "conductivity_mass_in_electron_masses": {"300 K": [0.9, 0.9, 0.91, 0.97], "600 K": [0.95, 0.96, 0.96, 1.0], "900 K": [1.0, 1.0, 1.0, 1.1]}, "seebeck_mass_in_electron_masses": {"300 K": [3.0, 3.0, 3.0, 2.5], "600 K": [2.5, 2.5, 2.5, 2.0], "900 K": [2.1, 2.1, 2.1, 1.7]}, "highest_power_factor_over_relaxation_time_1e10_W_per_m_K2_s": {"300 K": 22, "600 K": 41, "900 K": 52}, "doping_at_that_power_factor_per_cm3": {"300 K": 3e+20, "600 K": 5e+20, "900 K": 6e+20}, "seebeck_coefficient_at_that_power_factor_microvolt_per_K": {"300 K": -153, "600 K": -175, "900 K": -182}, "gap_of_these_bands_eV": 0.85}, "ground_state": {"method": "r²SCAN", "program": "dft", "energy_above_hull_meV_per_atom": 0, "magnetic_order": "none"}, "notes_on_the_results": {"notes": ["The undoped crystal's own electrons and holes change the coefficient by 10 μV/K or more up to 10¹⁹ per cm³ at 900 K, and the second set's often at heavier doping and lower temperature too. Those values hang on the gap, and on giving electrons and holes the same relaxation time. r²SCAN usually makes a gap too narrow. HSE06 gives these bands a gap of 1.49 eV.", "The bands have a gap of 0.85 eV, against a gap of 0.85 eV without spin–orbit coupling.", "Within 0.3 eV of their bottom, the conduction bands have minima at the zone-boundary point k = (0, 1, 0) (one valley), at Γ (one valley) and at the zone-boundary point k = (0, 0, 0.5) (one valley, 0.06 eV higher). Here k is in the reciprocal axes of the conventional cell. Valleys with a barrier of under 15 meV between them count as one. Where two bands cross, the interpolation can make the crossing look like a valley.", "The sums count the calculated bands' states within 1.2 eV of the band edges, with BoltzTraP2's limit on the Fermi function's argument (fd._FD_XMAX) set to 60. For the second set, our script finds the mean squared velocity at each energy in bins of 0.005 meV, on up to eight randomly shifted k-meshes.", "BoltzTraP2 interpolated the bands from 467 k-points that symmetry leaves distinct, and misses further points near the edges by about 1 meV. The crystal's lattice planes lie up to 9.8 Å apart, so each k-point near a band edge was put on a line of 12 across the zone, at right angles to those planes. As a check, the sums were repeated with lines of half as many, and with a Fourier series that is smoother from one line to the next, each time with other random shifts. That changes the given tables of Seebeck coefficients and conductivities by 5% or less, with a coefficient's size taken as at least 86 μV/K and at most 500. Any that it changes by over 5%, or doesn't give, is null, as is an axis's coefficient wherever its conductivity is. So is any mass or power factor that rests on one, or itself changes by over 10%, or whose best doping isn't settled.", "The undoped values hang on the gap, and the coefficient above all on the assumption that electrons and holes have the same relaxation time. At 600 K they hold only for a perfect crystal, since a real one's defects can outnumber so few carriers. At 300 K so few carriers cross the gap that they aren't given.", "The values without an axis are for grains of all orientations side by side. It can conduct under 5% as well along b and along c as it does at best, so the coefficient there is of little use, and a few carriers of the other sign can set it."]}, "run_times": {"this_property": ["r²SCAN+SOC single point with band energies, 3 runs (12 atoms, 80 k-points): from 23 s (bands at 34 k-points) to 55 s (bands at 202 k-points) on 16 vCPUs (AMD EPYC), summing to 1.9 min.", "r²SCAN+SOC single point with band energies (12 atoms, 80 k-points, bands at 169 k-points): 2.4 min on 16 vCPUs (Intel Xeon).", "BoltzTraP2, band interpolation and Boltzmann transport, 3 runs (12 atoms, 10 bands): from 9 s (467 irreducible k-points) to 10 s (350 irreducible k-points) on 4 vCPUs (AMD EPYC), summing to 28 s.", "BoltzTraP2, band interpolation and search for valleys (12 atoms, 10 bands, 304 irreducible k-points): 3 s on 4 vCPUs (AMD EPYC).", "Together these used 69 vCPU-minutes."]}}